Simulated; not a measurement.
{"formula": "Sr2Sn(OH)8", "space_group": "P2_1/c", "property": "band gap", "method": {"name": "HSE06, without phonons or spin–orbit coupling, but for the values that name the coupling", "program": "dft", "known_error": "In our tests on crystals other than halides to which it gave 4 to 6 eV, HSE06 missed 14 measured band gaps by 0.4 eV on average, nearly always too narrow, and 28 edges of absorption by as much, either way."}, "notes": ["The change that spin–orbit coupling makes to the gap is from HSE06 made self-consistent with it.", "Coordinates of k are in the reciprocal axes of the conventional cell."], "caution": "The crystal's structure or ground state is in some doubt; see the notes after the results.", "structure": {"cell": {"a": 6.816, "b": 10.601, "c": 5.824, "beta": 115.85}, "sites": [["Sr", "4e", 0.2915, 0.1187, 0.6463], ["Sn", "2a", 0, 0, 0], ["O", "4e", 0.0901, 0.1775, 0.9252], ["O", "4e", 0.1021, 0.5726, 0.2418], ["O", "4e", 0.3058, 0.5203, 0.7881], ["O", "4e", 0.4356, 0.7347, 0.4409], ["H", "4e", 0.0417, 0.7237, 0.6792], ["H", "4e", 0.2221, 0.6327, 0.3383], ["H", "4e", 0.3267, 0.6082, 0.8518], ["H", "4e", 0.5738, 0.2098, 0.2237]], "relaxed_in": "r²SCAN+rVV10", "starting_structure": "a calculated one from the Materials Project"}, "values": {"band_gap_eV": 5.74, "gap_type": "indirect", "valence_top_at": "zone-boundary point k = (0.5, 0, 0)", "conduction_bottom_at": "Γ", "least_direct_gap_eV": 5.85, "least_direct_gap_at": "Γ", "band_gap_with_spin_orbit_eV": 5.74, "least_direct_gap_with_spin_orbit_eV": 5.85}, "ground_state": {"method": "r²SCAN+rVV10", "program": "dft", "energy_above_hull_meV_per_atom": 38, "band_gap_eV": 4.55, "band_gap_with_spin_orbit_eV": 4.55, "magnetic_order": "none"}, "notes_on_the_results": {"notes": ["The remaining notes are on the crystal's structure and ground state.", "The crystal's relaxation moved far from the starting structure.", "The crystal lies 38 meV per atom above another structure of this formula, a measured one (COD 1522227) in space group P2_1/c too but with its atoms arranged differently."]}, "run_times": {"this_property": ["HSE06 single point with band energies (38 atoms, 18 k-points, bands at 6 k-points): 26 s on 16 vCPUs (AMD EPYC).", "HSE06 single point (38 atoms, 12 k-points): 11 s on 16 vCPUs (AMD EPYC).", "HSE06+SOC single point (38 atoms, 12 k-points): 79 s on 16 vCPUs (AMD EPYC).", "Together these used 31 vCPU-minutes."]}}